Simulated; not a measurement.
{"formula": "Ca8IrAu2", "space_group": "Cm", "property": "electric field gradients and quadrupole couplings", "method": {"name": "r²SCAN", "program": "dft", "known_error": "These runs use's own PAW data, which differ from the ground state's."}, "notes": ["The gradients are for atoms at rest. Vzz is the tensor's principal value of largest size. A coupling is the size of eQVzz/h, for the isotope's tabulated quadrupole moment Q (Stone, IAEA, INDC(NDS)-0833, 2021). A site's number counts its element's sites in the structure's order.", "Spin–orbit coupling is left out, which can move the gradients at and beside Ir and Au. In our tests it moved some heavy elements' by next to nothing, and Bi's in Bi₂Se₃ by over half."], "caution": "Some of these results are doubtful; see the notes after them.", "structure": {"cell": {"a": 8.562, "b": 13.378, "c": 6.616, "beta": 113.83}, "sites": [["Ca", "2a", 0, 0, 0], ["Ca", "2a", 0.3188, 0, 0.6306], ["Ca", "4b", 0.1374, 0.3115, 0.7719], ["Ca", "4b", 0.3718, 0.3744, 0.3858], ["Ca", "4b", 0.4415, 0.1342, 0.1597], ["Ir", "2a", 0.6524, 0, 0.0185], ["Au", "4b", 0.195, 0.1878, 0.3683]], "relaxed_in": "r²SCAN", "starting_structure": "a calculated one from the Alexandria database"}, "values": {"sites": {"Ca1": {"Vzz_1e21_V_per_m2": -0.97, "asymmetry": 0.45, "isotope": "43Ca", "quadrupole_coupling_size_MHz": 0.957, "highest_NQR_line_MHz": 0.201}, "Ca2": {"Vzz_1e21_V_per_m2": 2.46, "asymmetry": 0.37, "isotope": "43Ca", "quadrupole_coupling_size_MHz": 2.43, "highest_NQR_line_MHz": 0.513}, "Ca3": {"Vzz_1e21_V_per_m2": -3.16, "asymmetry": 0.05, "isotope": "43Ca", "quadrupole_coupling_size_MHz": 3.12, "highest_NQR_line_MHz": 0.668}, "Ca4": {"Vzz_1e21_V_per_m2": 1.57, "asymmetry": 0.47, "isotope": "43Ca", "quadrupole_coupling_size_MHz": 1.55, "highest_NQR_line_MHz": 0.325}, "Ca5": {"Vzz_1e21_V_per_m2": -3.27, "asymmetry": 0.86, "isotope": "43Ca", "quadrupole_coupling_size_MHz": 3.22, "highest_NQR_line_MHz": 0.636}, "Ir": {"Vzz_1e21_V_per_m2": 4.92, "asymmetry": 0.9, "isotope": "191Ir", "quadrupole_coupling_size_MHz": 97.1, "highest_NQR_line_MHz": 54.8}, "Au": {"Vzz_1e21_V_per_m2": -18.1, "asymmetry": 0.77, "Vzz_axis": "at 77° to its shortest bond (to Ca)", "isotope": "197Au", "quadrupole_coupling_size_MHz": 239, "highest_NQR_line_MHz": 131}}}, "ground_state": {"method": "r²SCAN", "program": "dft", "energy_above_hull_meV_per_atom": 63, "magnetic_order": "none"}, "notes_on_the_results": {"notes": ["By Löwdin's projections in the DFT code, Au's d orbitals hold 9.68 electrons, and dxy + dx²−y² − (dxz + dyz)/2 − dz² is −0.03, with z along the axis of Vzz. These counts move charge from anions to cations, so they compare only between sites with like neighbours, and to about 0.03 electron. A positive imbalance makes Vzz more positive, but uneven p orbitals, which aren't counted, often outweigh it.", "The gradient at Au is less sure than the known error says. Those of linear gold(I) were 11 to 38% too small, and those of square-planar gold(III) up to 1.9 mm/s off, most of all where the measured one is near zero.", "The gradient at Ir is less sure than the known error says.", "At Ca1, Ca2, Ca3, Ca4, Ca5 and Ir, a coarser mesh of k-points may change the gradient by up to a quarter, or by 0.04 × 10²¹ V/m² where it is small.", "Where the asymmetry is near 1, Vzz's sign and axis say little."]}, "run_times": {"this_property": ["r²SCAN single point with electric field gradients (11 atoms, 576 k-points): 5.7 min on 4 vCPUs (Intel Xeon).", "r²SCAN single point with electric field gradients on a coarser k-mesh as a check (11 atoms, 270 k-points): 3.7 min on 4 vCPUs (Intel Xeon).", "r²SCAN single point (11 atoms, 270 k-points): 32 s on 16 vCPUs (AMD EPYC).", "Together these used 46 vCPU-minutes."]}}